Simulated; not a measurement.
{"formula": "AcAu3Si", "space_group": "I4mm", "property": "orbital make-up of the electronic states", "method": {"name": "r²SCAN, with Löwdin's projections of the states", "program": "our DFT code", "known_error": "In our tests on 61 crystals, our DFT code and VASP agreed within 0.05 eV on a centre and 1 point on a share nine times in ten, but another choice of orbitals often changes a share by 10 to 60% of itself, and typically moves a centre by 0.1 eV, or by 0.3 for an early metal's d and 0.7 for a metal's p."}, "notes": ["Our DFT code projects the states on free atoms' orbitals, made orthogonal by Löwdin's method, and our own script averages over energy, so counts and shares are approximate.", "A shell's centre is the mean energy of the middle 80% of its filled states, over all its element's atoms, and its marks are the means around their 10% and 90% points. Its count includes its share of the bonds, so a formally empty shell has one too.", "Energies are from the Fermi level, and states are counted down to −12 eV, or −17 for Ac 6d and Si 3p. A shell may have gaps between its marks, so its centre is a mean and needn't be a level. Weight in a distant band can pull a mark far out, and the centre too.", "Densities of states are of both spins, and are converged to about 5%, except beside narrow peaks and in dips. Those at the Fermi level are averaged over about 0.1 eV, so beside a steep edge they take in its tail.", "The rest of the states lies in shells that aren't named, such as most elements' outer s, or in no orbital, as between the atoms. Most metals' empty p shells aren't projected on, so their neighbours' counts and shares take in part of that weight.", "The d shell of Ac is wide enough to take in part of the neighbours' states, so its weight in the filled states and at the Fermi level can be too high.", "The f shell of Ac is empty in the free atom, so its count is mixed in from other states, and its weight in the filled states and at the Fermi level depends much on the projection.", "These states are calculated without spin–orbit coupling, which would split Au 5d."], "structure": {"cell": {"a": 4.626, "c": 10.242}, "sites": [["Ac", "2a", 0, 0, 0], ["Au", "2a", 0, 0, 0.409], ["Au", "4b", 0, 0.5, 0.2397], ["Si", "2a", 0, 0, 0.6447]], "relaxed_in": "r²SCAN", "starting_structure": "a calculated one from the Alexandria database"}, "values": {"filled_shells": {"Ac 6d": {"electrons_per_atom": 2.2, "centre_eV": -3.27, "lower_mark_eV": -7.6, "upper_mark_eV": -0.3}, "Ac 5f": {"electrons_per_atom": 0.5, "centre_eV": -3.61, "lower_mark_eV": -7.3, "upper_mark_eV": -0.5}, "Au 5d": {"electrons_per_atom": 9.6, "centre_eV": -4.98, "lower_mark_eV": -6.3, "upper_mark_eV": -3.4}, "Si 3p": {"electrons_per_atom": 3.1, "centre_eV": -3.81, "lower_mark_eV": -6.9, "upper_mark_eV": -0.5}}, "states_at_the_fermi_level_per_eV_per_atom": 0.45, "mean_states_per_eV_per_atom_in_ranges_from_the_fermi_level": {"−1.5 to 0 eV": 0.42, "−0.3 to 0 eV": 0.51, "0 to 0.3 eV": 0.41, "0 to 1.5 eV": 0.43}, "shares_at_the_fermi_level_percent": {"Ac 6d": 38, "Si 3p": 19, "Au 5d": 11, "Ac 5f": 4, "the rest": 28}, "states_at_the_fermi_level_per_eV_per_atom_of_its_element": {"Ac 6d": 0.84, "Ac 5f": 0.099, "Au 5d": 0.084, "Si 3p": 0.42}}, "ground_state": {"method": "r²SCAN", "program": "our DFT code", "energy_above_hull_meV_per_atom": 0, "magnetic_order": "none"}, "notes_on_the_results": {"notes": ["Within 1.5 eV of the Fermi level the density of states, per eV and atom and averaged over about 0.1 eV, is highest (0.66) at +1.20 eV. It stays above half of that from −1.33 to +1.48 eV. Within 1.5 eV of the Fermi level it is lowest (0.23) at the lower end of that range."]}, "run_times": {"this_property": ["Our DFT code, r²SCAN single point with density of states (5 atoms, 9×9×9 k-mesh, 16×16×16 k-mesh for the density of states): 2.5 min on 4 vCPUs (Intel Xeon)."]}}